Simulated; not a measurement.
{"formula": "C6H9NO6", "space_group": "Cc", "property": "Bader charges", "method": {"name": "r²SCAN+rVV10, with Bader's analysis of the density", "program": "our DFT code", "known_error": "In our tests on over 100 crystals, our DFT code's and VASP's mean charges of an element differed by 0.01 e in the median, and by about 0.3 e at most, in perchlorates, where our DFT code's match a calculation with all the electrons."}, "notes": ["Sites are numbered by element in the order of the structure's list, and are given only where an element's atoms differ by 0.05 e or more.", "A Bader charge is not an oxidation state: in a salt it's usually smaller, and in an alloy it also counts how the atoms share the space.", "Our own script averages the atoms' charges, and gives any maximum of the density on a bond between two like atoms of a non-metal or metalloid to those atoms.", "The remaining notes are on the crystal's structure and ground state.", "In a crystal of molecules, the gap in r²SCAN+rVV10 was typically 35 to 45% narrower than by G₀W₀ in our tests."], "values": {"mean_charges_e": {"C": 1.0, "H": 0.29, "O": -1.25, "N": -1.07}, "charges_of_unlike_sites_e": {"C1": 1.76, "C2": 0.23, "C3": 0.24, "C4": 1.74, "C5": 0.24, "C6": 1.78, "H1": 0.13, "H2": 0.11, "H3": 0.5, "H4": 0.66, "H5": 0.66, "H6": 0.15, "H7": 0.12, "H8": 0.14, "H9": 0.14}, "mean_basin_volumes_Å3": {"C": 6.2, "H": 4.1, "O": 16.4, "N": 8.1}}, "structure": {"cell": {"a": 7.758, "b": 18.551, "c": 6.379, "beta": 127.77}, "sites": [["C", "4a", 0, 0.051, 0], ["C", "4a", -0.0124, 0.3421, 0.1677], ["C", "4a", 0.1729, 0.3676, 0.9638], ["C", "4a", 0.2173, 0.2886, 0.9587], ["C", "4a", 0.375, 0.3807, 0.4514], ["C", "4a", 0.3792, 0.1102, 0.7496], ["H", "4a", 0.0164, 0.382, 0.7771], ["H", "4a", 0.0614, 0.2951, 0.2952], ["H", "4a", 0.1143, 0.4378, 0.1623], ["H", "4a", 0.2247, 0.2154, 0.7507], ["H", "4a", 0.2882, 0.0089, 0.2502], ["H", "4a", 0.3, 0.4012, 0.9887], ["H", "4a", 0.3463, 0.3779, 0.5987], ["H", "4a", 0.3666, 0.1756, 0.4642], ["H", "4a", 0.4637, 0.3329, 0.4671], ["O", "4a", 0.2023, 0.0563, 0.2118], ["O", "4a", 0.2118, 0.2721, 0.7554], ["O", "4a", 0.2307, 0.138, 0.7475], ["O", "4a", 0.2523, 0.2459, 0.1262], ["O", "4a", 0.4138, 0.4986, 0.8561], ["O", "4a", 0.4458, 0.0463, 0.8107], ["N", "4a", 0.1596, 0.3842, 0.1826]], "relaxed_in": "r²SCAN+rVV10", "starting_structure": "a measured one from the Crystallography Open Database"}, "ground_state": {"method": "r²SCAN+rVV10", "program": "our DFT code", "energy_above_hull_meV_per_atom": 154, "magnetic_order": "none"}, "run_times": {"this_property": ["Our DFT code, r²SCAN+rVV10 single point with Bader charges (44 atoms, 96 k-points): 32 s on 16 vCPUs (AMD EPYC)."]}}